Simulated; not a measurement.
{"formula": "MgO", "space_group": "P6_3mc", "property": "band gap under pressure", "method": {"name": "r²SCAN, from cells of slightly less and more volume with the shape and atoms relaxed, at 0 K", "program": "dft", "known_error": "In our tests of r²SCAN on nine mostly stiff crystals without moments, the gap's dE/d ln V was on average 1.0 eV from the measured one and its dE/dP 7 meV per GPa, though a soft crystal's error per GPa can be many times that."}, "notes": ["The remaining notes are on the crystal's structure and ground state.", "The gap in r²SCAN is typically 20 to 30% too narrow, by our tests."], "values": {"gap_slope_with_pressure_meV_per_GPa": 29.7, "gap_slope_with_log_volume_eV": -3.4, "least_direct_gap_slope_with_log_volume_eV": -3.4, "hydrostatic_bulk_modulus_GPa": 115}, "measured": ["Measured on MgO (Fm-3m): bulk modulus 162.8 GPa (298 K, isothermal).", "Measured on MgO (cubic, Fm-3m): bulk modulus 160 GPa.", "Measured on MgO (magnesiowustite): bulk modulus 160 GPa (isothermal)."], "structure": {"cell": {"a": 3.289, "c": 5.031}, "sites": [["Mg", "2b", "1/3", "2/3", 0], ["O", "2b", "1/3", "2/3", 0.3951]], "relaxed_in": "r²SCAN", "starting_structure": "a calculated one from the Open Quantum Materials Database"}, "ground_state": {"method": "r²SCAN", "program": "dft", "energy_above_hull_meV_per_atom": 114, "band_gap_eV": 4.22, "magnetic_order": "none"}, "notes_on_the_results": {"notes": ["With 2% less and more volume (steps of 0.02 in ln V), and the shape and atoms relaxed, the pressure changes by +2.30 and −2.28 GPa, which is a bulk modulus of 115 GPa. Each 1% of volume changes a by 0.14% and c by 0.71%.", "The r²SCAN gap changes by +68 meV when squeezed and by −68 meV when stretched, so dE/d ln V is −3.40 eV and dE/dP is 29.7 meV per GPa.", "The gap stays direct, so the least direct gap has nearly the same slope.", "The remaining notes are on the crystal's structure and ground state.", "The crystal lies 114 meV per atom above another structure of this formula, a measured one (COD 9006768) in space group Fm-3m."]}, "run_times": {"this_property": ["r²SCAN relaxation in a fixed cell, 7 runs (4 atoms, 968 k-points): from 7 s (1 step) to 13 s (3 steps) on 4 vCPUs (Intel Xeon), summing to 66 s.", "r²SCAN single point with band energies, 3 runs (4 atoms, 245 k-points, bands at 60 k-points): 4 to 6 s each on 4 vCPUs (Intel Xeon), summing to 14 s.", "Together these used 5.3 vCPU-minutes."]}}